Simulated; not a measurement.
{"step": "Ru(cymene)(tmm)* → Ru(cyclo[C(C(CH3)2)CHCHC(CH3)CHCH])(tmm)* + H*", "covered_by": "CO*, 12 in the cell, or 7.5 a nm²", "abbreviations": {"tmm": "trimethylenemethane, C4H6", "cymene": "p-cymene, C10H14"}, "face": "Ru(0001)", "about": "Part of a network of reactions for the thermal atomic layer deposition of Ru on itself. The slab was cut from the crystal at rev-vdW-DF2's lattice (a = 2.711, c = 4.276 Å), and is 6.4 Å thick, with its lowest 50% of atoms held. In rev-vdW-DF2's tests of this slab with Cl, CO and an adatom, a finer k-mesh than the energies' moved an energy of adsorption by up to 0.01 eV (0.5%), a wider cell (where the site was the same) by 0.01 eV (0.6%), and more held layers by 0.07 eV (3.3%), where the percentages are of those energies' mean size.", "method": "Plane-wave PAW DFT in our DFT code. rev-vdW-DF2 made the structures and vibrations, from starts that learned potentials proposed, and r²SCAN+rVV10, optB88-vdW and RPBE are single points on those structures. optB88-vdW is close kin to rev-vdW-DF2, so their agreement shows little. RPBE has no dispersion, so it binds large fragments too weakly, to the slab and to each other. A star marks what is adsorbed. Energies are electronic, with no zero-point energy unless they say so. PET-MAD ran with D3 dispersion. The slab is Ru100, with its lowest 50 atoms held, in a cell of 1.59 nm² by 25 Å, with a dipole correction. Its k-mesh is 2×2 shifted for structures and 3×3 shifted for energies, which are extrapolated from a Gaussian smearing of 0.2 eV. Each energy had a search for lower electronic states. rev-vdW-DF2's also tested for a magnet, and the other methods have spin only where it found one. In a bond or a structure the slab's atoms are marked (s) and the layer's (l), and z is from the slab's highest atom under the layer alone. Atoms count as bonded within 1.22 times the sum of their covalent radii plus 0.1 Å, and hollows of different stacking aren't told apart. Wavenumbers are with the slab held still, so by the reduced mass the stretch of a bond to one of its atoms is too low, by up to about half where that atom is much the lighter. The layer is held still too, so the stretch of a heavy atom's bond to one of its light atoms can be several times too low. The layer's copies are spectators, and whatever the equation names is added to them. Every structure has that same count, which stay whole on the slab but are arranged anew, and its energy is taken against the layer alone, as its own search arranged it, which needn't be the lowest way. What is added can squeeze the spectators into the rest of a small cell, which can cost more than on a wide face at this coverage. Only a metal atom that is added, bare or in a complex, may bond to spectators, and not if one of its ligands is their like. Any other bond to one counts as another species, and so as another step. Whether such a layer would form, or last at a process's temperature, isn't tested here. Each reactant and product is at its lowest found, in a cell of its own with the whole layer. But Ru(cymene)(tmm)* was sought by landing the free molecule, so a lower form may lie behind a barrier. A path may pass through such a form, and the values still count from the given one.", "the_layer_alone_in_rev-vdW-DF2": {"copies_by_their_bonds": {"C to 1 Ru": 9, "C to 3 Ru": 3}}, "search": "The learned potential PET-MAD began 18 scans and 40 guesses with the bonds half made, tried tops in 64 further arrangements of the spectators, and refined the lowest. Another search began from a low pose of Ru(cymene)(tmm)* that DFT had relaxed, and DFT also tried pulling that apart. DFT tried only the lowest few paths, and a lower one may exist. Moves between sites, of the spectators too, are taken to be faster than the step.", "known_errors": ["Against 15 barriers of small molecules on Ru, Rh, Ir and NiAl, derived from measurements (three are those of functionals that match molecular beams, one of them RPBE), the mean absolute error was 0.41 eV (46% of the mean size) in rev-vdW-DF2, 0.50 (55%) in r²SCAN+rVV10, 0.35 (39%) in optB88-vdW and 0.16 (18%) in RPBE. On average rev-vdW-DF2 put the 7 from the gas 0.56 eV (77%) too low, the 5 splittings on the surface 0.29 eV (31%) too low and the 3 recombinations 0.28 eV (22%) too high. In rev-vdW-DF2, 29 differences between them of over 0.2 eV (0.87 on average) were 58% off, and 86% had the right sign. So rev-vdW-DF2 missed our pass mark (0.2 eV and 25%, with differences under 50% off and 85% right in sign). RPBE met it. Trends between faces are barely tested. No measured case had a halogen, a precursor or a large ligand, or was on Mo or a silicide.", "In all 26 whole reactions that were checked against tabulated enthalpies (of metal halides, carbonyls and RuO₄), all four methods put the way from the gaseous precursor to the film too far uphill, by a mean 1.6 to 1.9 eV a molecule (47% to 57% of the mean size). Their spread doesn't show this error, and how it's shared among the steps is unknown.", "That check is of clean faces. Among spectators only two values were checked, water's binding among O on Ru and CO's barrier to burning among O on Rh (with 0.44 of a layer, against the measured 0.5), and the mean absolute error was 0.18 eV (20% of the mean size) in rev-vdW-DF2, 0.33 (37%) in r²SCAN+rVV10, 0.18 (21%) in optB88-vdW and 0.27 (30%) in RPBE. These are too few for a pass.", "A lower arrangement may exist. A fragment that is no step's reactant has seldom had such a start.", "Of 161 random states and tops on covered faces, a search twice as long from another seed found one lower by over 0.1 eV for 29 (18%), by 1.12 eV at most, and only a higher one for 25. It found one for 1 of the 2 that had none.", "In 14 random cases with no spin in the narrower cells, VASP's r²SCAN+rVV10 gave the saddles' heights over their two ends within 0.008 eV of this program's on average (1.0% of their mean size), and 0.04 eV at worst."], "outcome": "The top is a saddle that was converged on DFT's forces, with a negative curvature along its mode. DFT relaxations from its two sides gave the structures before and after it. Those could stop at 0.05 eV/Å, so either may be a shelf and no true minimum.", "top_above_the_reactants_eV": {"covered": {"rev-vdW-DF2": 0.86, "r²SCAN+rVV10": 0.77, "optB88-vdW": 1.1, "RPBE": 2.52, "range": "1.75 eV, 133% of their mean size (0.33 eV without RPBE)"}, "clean": {"rev-vdW-DF2": 0.2, "r²SCAN+rVV10": 0.18, "optB88-vdW": 0.29, "RPBE": 0.38}}, "top_above_the_free_molecule_eV": {"covered": {"rev-vdW-DF2": -0.98, "r²SCAN+rVV10": -1.47, "optB88-vdW": -0.74, "RPBE": 3.96, "range": "5.43 eV, 304% of their mean size (0.73 eV without RPBE)", "signs": "differ, but only by RPBE's"}, "clean": {"rev-vdW-DF2": -1.6, "r²SCAN+rVV10": -2.1, "optB88-vdW": -1.45, "RPBE": 1.41}}, "rise_of_the_top_from_the_clean_face_eV": {"rev-vdW-DF2": 0.62, "r²SCAN+rVV10": 0.63, "optB88-vdW": 0.71, "RPBE": 2.55, "range": "1.93 eV, 171% of their mean size (0.09 eV without RPBE)", "signs": "agree"}, "rates": {"about": "By transition-state theory, at kT/h over the highest in free energy of the top and the two sides, with no tunnelling, diffusion or count of equivalent paths. Where two fragments meet, a constant is per site, and is to be multiplied by both coverages. The adsorbate's atoms vibrate harmonically on a rigid slab, with imaginary modes and those under 50 cm⁻¹ raised to that, which understates the entropy of what is loosely bound. They leave out the layer's own vibrations and the entropy of its arrangements. The products apart have no energy here, so no rise to them is counted.", "°C": [200, 300, 400], "forward": {"rev-vdW-DF2_zero_point_change_to_the_top_eV": -0.17, "rev-vdW-DF2_prefactor_over_the_top_at_300_°C_per_s": "1.3e+12", "log10_rate_constant_per_s": {"rev-vdW-DF2": [4.7, 6.1, 7.1], "r²SCAN+rVV10": [5.6, 6.8, 7.7], "optB88-vdW": [2.1, 3.9, 5.2], "RPBE": [-13.0, -8.5, -5.4], "range": [18.6, 15.3, 13.1], "range_without_RPBE": [3.5, 2.9, 2.5]}}, "from_the_gas": {"about": "Of an ideal gas that is trapped at every collision, and then either leaves or takes this step, on 15 sites a nm². It assumes a free way to where the path begins, which may be a ready hole in the layer, so the real chance may be orders of magnitude lower.", "collisions_per_site_and_s_at_10_Pa": [4700.0, 4300.0, 4000.0], "log10_chance_per_collision_if_the_way_in_is_free": {"rev-vdW-DF2": [0.0, 0.0, 0.0], "r²SCAN+rVV10": [0.0, 0.0, 0.0], "optB88-vdW": [0.0, -0.1, -0.5], "RPBE": [-47.8, -40.6, -35.4], "range": [47.8, 40.6, 35.4], "range_without_RPBE": [0.0, 0.1, 0.5]}}}, "in_rev-vdW-DF2": {"apart": {"Ru(cymene)(tmm)*": "C to 1 Ru (×2)", "H*": "H to 3 Ru"}, "along_the_path": {"before": {"eV_against_the_top_on_the_structures_mesh": -0.53, "parting_C22–H23_Å": 1.15, "bonded": "C to 1 Ru (×3)"}, "top": {"eV_against_the_top_on_the_structures_mesh": 0.0, "parting_C22–H23_Å": 1.6, "bonded": "C to 1 Ru (×4); H to 1 Ru"}, "after": {"eV_against_the_top_on_the_structures_mesh": -0.4, "parting_C22–H23_Å": 2.34, "bonded": "C to 1 Ru (×4); H to 3 Ru"}}, "at_the_top": {"bonds_to_the_slab_Å": {"C16–Ru(s)": [2.33], "C19–Ru(s)": [2.27], "C22–Ru(s)": [2.46], "H23–Ru(s)": [1.7], "C32–Ru(s)": [2.24]}, "own_bonds_Å": {"Ru1–C2": 2.19, "Ru1–C5": 2.03, "C2–C5": 1.44, "Ru1–C6": 2.16, "C5–C6": 1.44, "Ru1–C9": 2.15, "C5–C9": 1.44, "Ru1–C16": 2.29, "C12–C16": 1.51, "Ru1–C17": 2.19, "C16–C17": 1.45, "Ru1–C19": 2.36, "C17–C19": 1.46, "Ru1–C21": 2.32, "C19–C21": 1.47, "C21–C22": 1.49, "C22–C24": 1.51, "C22–C28": 1.53, "Ru1–C32": 2.33, "C21–C32": 1.47, "Ru1–C34": 2.18, "C16–C34": 1.46, "C32–C34": 1.46}, "bader_charge_e": 0.26, "bader_charges_e": {"Ru1": 0.69, "C2": -0.14, "C5": -0.06, "C6": -0.12, "C9": -0.12, "C12": 0.04, "C16": -0.14, "C17": -0.13, "C19": -0.19, "C21": -0.1, "C22": -0.07, "C24": 0.02, "C28": 0.0, "C32": -0.2, "C34": -0.14}, "work_function_eV": {"the_layer_alone": 6.45, "with_it": 5.24}, "wavenumbers_cm-1": "936i 45 59 79 102 104 119 138 147 153 170 189 197 225 238 246 259 273 298 311 356 361 373 389 393 397 407 424 441 464 471 478 504 576 581 652 741 747 751 761 772 847 856 879 891 894 896 914 917 925 929 934 963 975 984 989 1006 1016 1032 1040 1042 1103 1136 1145 1223 1238 1277 1281 1331 1334 1336 1343 1354 1370 1372 1387 1398 1408 1416 1418 1440 1444 1447 1456 1461 1734 2877 2919 2939 2971 2980 2983 3029 3032 3039 3051 3068 3085 3087 3088 3103 3117 3118 3125 3126", "to_the_nearest_spectators_Å": ["H30–O(l) 2.02", "H33–O(l) 2.17", "H25–O(l) 2.25"], "structure_Å": "Ru1 0.00 0.00 4.00; C2 -1.00 0.71 5.81; H3 -1.01 1.79 5.91; H4 -1.93 0.19 6.04; C5 0.24 0.00 6.02; C6 0.18 -1.39 5.64; H7 -0.73 -1.96 5.82; H8 1.10 -1.98 5.62; C9 1.39 0.68 5.50; H10 1.44 1.77 5.56; H11 2.35 0.17 5.46; C12 2.54 -1.47 2.73; H13 3.44 -0.98 2.31; H14 2.65 -1.46 3.83; H15 2.54 -2.53 2.41; C16 1.28 -0.78 2.26; C17 0.00 -1.46 2.36; H18 0.00 -2.53 2.58; C19 -1.28 -0.79 2.19; H20 -2.15 -1.36 2.52; C21 -1.35 0.67 2.23; C22 -2.64 1.38 2.43; H23 -3.79 1.19 1.33; C24 -2.54 2.82 2.86; H25 -3.54 3.24 3.02; H26 -2.01 3.46 2.15; H27 -1.99 2.89 3.82; C28 -3.61 0.67 3.37; H29 -3.18 0.74 4.39; H30 -3.78 -0.38 3.15; H31 -4.57 1.19 3.39; C32 -0.08 1.41 2.14; H33 -0.06 2.45 2.48; C34 1.18 0.67 2.29; H35 2.09 1.25 2.48; Ru(s) 1.27 -0.81 -0.07; Ru(s) -1.44 -0.81 -0.08; Ru(s) -2.81 1.53 -0.02; Ru(s) -0.09 1.54 -0.10; O(l) -4.13 -2.28 2.55; O(l) -0.11 4.61 2.56; O(l) -5.75 3.03 2.64"}}, "notes": ["In RPBE the reactant lies above the free molecule at this structure, so barriers and rates from that state mean little there."], "doubts": ["The barrier to getting through the layer from the gas has no estimate here, and may be what limits this step."], "run_times": ["a search for a fragment's layers with the learned potential PET-MAD (162 atoms): 6,387 s on 16 vCPUs (Intel Xeon).", "anneals by molecular dynamics, and relaxations with a learned potential, and not DFT (124 atoms): 108 s on one shared H100.", "relaxations with a learned potential, and not DFT (124 atoms): 2 s on one shared H100.", "rev-vdW-DF2 relaxation of a slab in our DFT code, 4 runs (124 atoms): 232 to 694 s each on 16 vCPUs (AMD EPYC).", "rev-vdW-DF2 single point on a slab in our DFT code, with a search for lower electronic states, 3 runs (124 to 159 atoms): 62 to 3,045 s each on 16 vCPUs (AMD EPYC, Intel Xeon).", "a search for a fragment's poses with the learned potential PET-MAD (135 atoms): 1,266 s on 16 vCPUs (AMD EPYC).", "a search for a step's saddles with the learned potential PET-MAD, 3 runs (135 to 159 atoms): 1,115 to 3,559 s each on 16 vCPUs (AMD EPYC, Intel Xeon).", "a search for a fragment's poses among spectators with the learned potential PET-MAD (159 atoms): 858 s on 16 vCPUs (Intel Xeon).", "rev-vdW-DF2 search for a saddle and its ends in our DFT code, with the learned potential PET-MAD choosing the steps, 3 runs (159 atoms): 2,331 to 13,724 s each on 16 vCPUs (AMD EPYC, Intel Xeon).", "r²SCAN+rVV10 single point on a slab in our DFT code, with a search for lower electronic states, 2 runs (124 to 159 atoms): 342 to 444 s each on 16 vCPUs (AMD EPYC).", "optB88-vdW single point on a slab in our DFT code, with a search for lower electronic states, 2 runs (124 to 159 atoms): 107 to 184 s each on 16 vCPUs (AMD EPYC, Intel Xeon).", "RPBE single point on a slab in our DFT code, with a search for lower electronic states, 2 runs (124 to 159 atoms): 328 to 356 s each on 16 vCPUs (Intel Xeon).", "rev-vdW-DF2 force constants of an adsorbate by finite differences in our DFT code, 6 runs (159 atoms): 1,506 to 4,836 s each on 16 vCPUs (AMD EPYC, Intel Xeon)."]}